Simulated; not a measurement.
{"formula": "RuIrGaSi", "space_group": "F-43m", "property": "plasma frequency and Fermi velocity", "method": {"name": "r²SCAN", "program": "The DFT code and BoltzTraP2 26.3.1", "known_error": "In our tests on 28 metals, its plasma frequencies missed the measured ones by 13% in the median and were mostly too high, most of all in the magnets Fe and FeSn, at 1.7 and 2.6 times the measured."}, "notes": ["BoltzTraP2 interpolated the bands from 5456 irreducible k-points. The sums over the Fermi surface are at 300 K, without spin–orbit coupling. The plasma frequency is Drude's, unscreened. All electrons are taken to have one mean free path λ, which isn't calculated. Correlations that make electrons heavier are left out."], "structure": {"cell": {"a": 5.941}, "sites": [["Ru", "4a", 0, 0, 0], ["Ir", "4b", 0.5, 0.5, 0.5], ["Ga", "4c", 0.25, 0.25, 0.25], ["Si", "4d", 0.75, 0.75, 0.75]], "relaxed_in": "r²SCAN", "starting_structure": "a calculated one from the Alexandria database"}, "values": {"plasma_frequency_eV": 4.34, "rms_fermi_velocity_1e5_m_per_s": 8.66, "resistivity_times_mean_free_path_1e-16_ohm_m2": 25.3}, "ground_state": {"method": "r²SCAN", "program": "dft", "energy_above_hull_meV_per_atom": 74, "magnetic_order": "none"}, "notes_on_the_results": {"notes": ["On their own k-mesh, these sums have 0.13 states per eV and atom at the Fermi level."]}, "run_times": {"this_property": ["r²SCAN single point with band energies, 9 runs (4 atoms, 1,024 k-points): from 4 s (bands at 56 k-points) to 11 s (bands at 816 k-points) on 4 vCPUs (AMD EPYC), summing to 73 s.", "r²SCAN single point with band energies, 3 runs (4 atoms, 1,024 k-points): from 12 s (bands at 2,024 k-points) to 34 s (bands at 2,728 k-points) on 16 vCPUs, summing to 65 s.", "BoltzTraP2, band interpolation and Boltzmann transport, 5 runs (4 atoms): from 8 s (4 bands, 56 irreducible k-points) to 56 s (5 bands, 2,024 irreducible k-points) on 4 vCPUs (AMD EPYC), summing to 98 s.", "BoltzTraP2, band interpolation and Boltzmann transport (4 atoms, 5 bands, 5,456 irreducible k-points): 5.8 min on 32 vCPUs (AMD EPYC).", "Together these used 3.6 vCPU-hours."]}}